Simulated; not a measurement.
{"formula": "CsTi3O(PO4)(P2O7)2", "space_group": "Cm", "property": "electronic permittivity and Born charges", "method": {"name": "HSE06 perturbation theory, with the ions held, on the structure from r²SCAN", "program": "dft", "known_error": "In our tests of HSE06 on 19 crystals without moments, the electronic permittivity was typically 2% from the measured one, and at worst 35% too low."}, "notes": ["The indices and the reflectance, at normal incidence, hold well below the gap and above the vibrations, and the polarisability is by Clausius and Mossotti's relation. A single permittivity is a mean over directions, and the single index and the reflectance follow from the mean electronic permittivity. The principal indices are listed lowest first, and the birefringence is their spread.", "Tensors have x along a and y in the plane of a and b, and a Born tensor is that of the atom at its site's listed position, with a row for each direction of the field. An element's sites are numbered in the structure's order.", "The structure's stability wasn't tested in HSE06.", "The remaining notes are on the crystal's structure and ground state.", "In a wide-gap oxide of Ti, V, Nb, Ta, Mo or W, the gap in r²SCAN is typically 0 to 15% below the measured edge of absorption, by our tests."], "caution": "Some of these results are doubtful; see the notes after them.", "structure": {"cell": {"a": 9.378, "b": 14.194, "c": 6.338, "beta": 105.8}, "sites": [["Cs", "2a", -0.0006, 0, 0.002], ["Ti", "2a", 0.3319, 0, 0.6798], ["Ti", "4b", 0.2309, 0.3769, 0.3431], ["P", "2a", 0.4283, 0, 0.221], ["P", "4b", 0.0975, 0.185, 0.5246], ["P", "4b", 0.1338, 0.3537, 0.794], ["O", "2a", 0.3251, 0, 0.3718], ["O", "2a", 0.3287, 0, 0.9845], ["O", "2a", 0.7829, 0, 0.3394], ["O", "4b", 0.024, 0.4109, 0.2623], ["O", "4b", 0.0965, 0.2454, 0.7384], ["O", "4b", 0.1717, 0.2408, 0.3825], ["O", "4b", 0.1792, 0.0954, 0.6191], ["O", "4b", 0.2177, 0.3558, 0.0341], ["O", "4b", 0.2345, 0.3878, 0.6584], ["O", "4b", 0.4374, 0.3374, 0.4119], ["O", "4b", 0.4864, 0.0955, 0.7432]], "relaxed_in": "r²SCAN", "starting_structure": "a calculated one from the Materials Project"}, "values": {"electronic_permittivity": 2.99, "refractive_index": 1.73, "principal_refractive_indices": [1.717, 1.727, 1.74], "birefringence": 0.023, "reflectance_below_the_gap": 0.071, "electronic_polarisability_Å3_per_formula_unit": 38.6, "electronic_permittivity_tensor": [[2.97, 0, 0.01], [0, 3.03, 0], [0.01, 0, 2.96]], "born_charges_e": [{"site": "Cs", "mean": 1.36, "tensor": [[1.66, 0, 0.04], [0, 1.06, 0], [0.04, 0, 1.36]]}, {"site": "Ti1", "mean": 5.94, "tensor": [[6.21, 0, 0.03], [0, 5.61, 0], [0.2, 0, 5.99]]}, {"site": "Ti2", "mean": 5.64, "tensor": [[5.26, -0.23, -0.21], [-0.26, 6.33, -0.51], [-0.01, -0.38, 5.32]]}, {"site": "P1", "mean": 4.22, "tensor": [[4.32, 0, -0.22], [0, 2.97, 0], [-0.14, 0, 5.37]]}, {"site": "P2", "mean": 4.58, "tensor": [[4.9, -0.54, 0.94], [0.92, 5.49, -0.02], [0.34, -0.26, 3.33]]}, {"site": "P3", "mean": 4.26, "tensor": [[3.72, -0.43, -0.33], [-0.32, 4.04, 0.37], [-0.15, 0.18, 5.03]]}, {"site": "O1", "mean": -2.22, "tensor": [[-2.25, 0, 1.37], [0, -0.86, 0], [1.2, 0, -3.54]]}, {"site": "O2", "mean": -2.31, "tensor": [[-1.49, 0, -0.05], [0, -0.85, 0], [0.04, 0, -4.6]]}, {"site": "O3", "mean": -2.47, "tensor": [[-1.12, 0, 0.07], [0, -5.35, 0], [0.1, 0, -0.95]]}, {"site": "O4", "mean": -1.86, "tensor": [[-2.55, 0.94, -0.37], [0.8, -1.65, 0.27], [-0.46, 0.33, -1.37]]}, {"site": "O5", "mean": -1.95, "tensor": [[-1.07, 0.19, 0.19], [-0.09, -3.02, -1.17], [0.17, -0.9, -1.76]]}, {"site": "O6", "mean": -2.05, "tensor": [[-1.64, -0.7, 0.34], [-1.2, -3.23, 0.79], [0.38, 0.62, -1.28]]}, {"site": "O7", "mean": -2.38, "tensor": [[-2.58, 1.86, -0.75], [1.36, -3.32, 0.84], [-0.53, 0.77, -1.24]]}, {"site": "O8", "mean": -2.17, "tensor": [[-1.1, 0.06, 0.13], [0.07, -1.06, -0.54], [0.01, -0.27, -4.35]]}, {"site": "O9", "mean": -1.94, "tensor": [[-1.78, -0.21, 0.95], [-0.23, -1.15, 0.24], [0.98, 0.15, -2.88]]}, {"site": "O10", "mean": -2.38, "tensor": [[-4.13, 0.76, -1.1], [1.49, -1.67, 0.5], [-1.03, 0.29, -1.34]]}, {"site": "O11", "mean": -2.01, "tensor": [[-2.71, -1.34, -0.4], [-1.39, -2.04, -0.3], [-0.42, -0.32, -1.28]]}]}, "ground_state": {"method": "r²SCAN", "program": "dft", "energy_above_hull_meV_per_atom": 0, "magnetic_order": "none"}, "notes_on_the_results": {"notes": ["Those differ slightly, which adds to the error of any difference between the runs, and can by itself fail a check.", "The field's k-mesh was a little too coarse. So HSE06's response is corrected by two thirds of the change that r²SCAN shows from that mesh to a converged one, since HSE06's electronic permittivity changed by about that share in our tests. Uncorrected, the mean electronic permittivity is 2.95."]}, "run_times": {"this_property": ["HSE06 single point (28 atoms, 6 k-points): 16 s on 16 vCPUs (AMD EPYC).", "HSE06 DFPT permittivity and Born charges with their ground state (28 atoms, 6 k-points): 5.7 min on 16 vCPUs (AMD EPYC).", "r²SCAN DFPT permittivity and Born charges with their ground state (28 atoms, 6 k-points): 35 s on 16 vCPUs (AMD EPYC).", "r²SCAN DFPT permittivity and Born charges with their ground state (28 atoms, 24 k-points, further k-points of its own for the field's response): 27 s on 16 vCPUs (AMD EPYC).", "Together these used 1.9 vCPU-hours."]}}